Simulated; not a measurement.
{"formula": "PdP4F12", "space_group": "I-43m", "property": "electric field gradients and quadrupole couplings", "method": {"name": "r²SCAN+rVV10", "program": "dft", "known_error": "In our tests on 74 crystals, 83 quadrupole couplings of various elements lay typically 10% from the measured ones, and within 25% four times in five, though small ones can be far off."}, "notes": ["The gradients are for atoms at rest. Vzz is the tensor's principal value of largest size.", "The remaining notes are on the crystal's structure and ground state.", "In a crystal of molecules, the gap in r²SCAN+rVV10 was typically 35 to 45% narrower than by G₀W₀ in our tests."], "structure": {"cell": {"a": 8.06}, "sites": [["Pd", "2a", 0, 0, 0], ["P", "8c", 0.1615, 0.1615, 0.1615], ["F", "24g", 0.1478, 0.1478, 0.3544]], "relaxed_in": "r²SCAN+rVV10", "starting_structure": "a calculated one, made by putting other elements into a structure from the Materials Project or the Crystallography Open Database and relaxing it with the learned potential PET-OMat"}, "values": {"sites": {"Pd": {"Vzz_1e21_V_per_m2": 0.0}, "P": {"Vzz_1e21_V_per_m2": -13.1, "asymmetry": 0.0}, "F": {"Vzz_1e21_V_per_m2": 16.2, "asymmetry": 0.06, "Vzz_axis": "towards a neighbouring P"}}}, "ground_state": {"method": "r²SCAN+rVV10", "program": "dft", "energy_above_hull_meV_per_atom": 13, "magnetic_order": "none"}, "notes_on_the_results": {"notes": ["Among the atoms of F, Vzz lies along 12 different directions.", "By Löwdin's projections, F's p orbital along the axis of Vzz holds 1.70 electrons, and the two across it 1.92 each on average. These counts move charge from anions to cations, so they compare only between sites with like neighbours, and to about 0.03 electron. In our tests such counts followed large changes of a gradient, but not always those of about 10%."]}, "run_times": {"this_property": ["r²SCAN+rVV10 single point with electric field gradients (17 atoms, 6×6×6 k-mesh): 22 s on 4 vCPUs (Intel Xeon).", "r²SCAN+rVV10 single point (17 atoms, 6×6×6 k-mesh): 30 s on 4 vCPUs (Intel Xeon).", "Together these used 3.5 vCPU-minutes."]}}